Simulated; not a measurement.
{"formula": "Sn5SeS4", "space_group": "I4/mmm", "property": "relaxed structure and formation energy", "method": {"name": "r²SCAN+rVV10", "program": "our DFT code"}, "notes": ["A learned potential took the relaxation's first steps, and DFT finished it. No distortion of lower symmetry was looked for, except any that an order of spins or orbitals brings, so the crystal may be unstable against one.", "The values with spin–orbit coupling rest on a further run, with no atom moved. All the others leave it out. In our tests on six compounds, our DFT code and VASP differed by 0.01 eV per atom on average in the coupling's effect on the formation energy.", "The hull is built from a list of measured and predicted phases of these elements, in the same method. Most of those were relaxed by a learned potential and then loosely by DFT, which in a few left the potential's cell as it was.", "A label such as Sn1 counts that element's sites, in the structure's order.", "The formation energy is relative to grey Sn, trigonal Se and orthorhombic S₈.", "Its two gaps alone don't show whether spin–orbit coupling has inverted the bands."], "caution": "Some of these results are doubtful; see the notes after them.", "structure": {"cell": {"a": 4.12, "c": 29.106}, "sites": [["Sn", "2a", 0, 0, 0], ["Sn", "4e", 0, 0, 0.1999], ["Sn", "4e", 0, 0, 0.3975], ["Se", "2b", 0, 0, 0.5], ["S", "4e", 0, 0, 0.1011], ["S", "4e", 0, 0, 0.2996]], "relaxed_in": "r²SCAN+rVV10", "before_relaxation": {"source": "a calculated one from the Alexandria database", "space_group": "I4/mmm", "cell": {"a": 4.163, "c": 29.433}, "sites": [["Sn", "2a", 0, 0, 0], ["Sn", "4e", 0, 0, 0.1998], ["Sn", "4e", 0, 0, 0.3973], ["Se", "2b", 0, 0, 0.5], ["S", "4e", 0, 0, 0.1012], ["S", "4e", 0, 0, 0.2996]]}}, "values": {"formation_energy_eV_per_atom": -0.425, "energy_above_hull_meV_per_atom": 88, "cohesive_energy_eV_per_atom": 3.66, "band_gap_eV": 0.0, "states_at_fermi_level_per_eV_per_atom": 0.012, "unenhanced_sommerfeld_coefficient_mJ_per_K2_per_mol_of_atoms": 0.03, "density_g_per_cm3": 5.38, "volume_Å3_per_atom": 24.7, "magnetic_order": "none", "formation_energy_with_spin_orbit_eV_per_atom": -0.414, "band_gap_with_spin_orbit_eV": 0.12, "dimensions_of_bonding": 3, "is_polar": false, "nearest_neighbours_Å": {"Sn–S": 2.85, "Sn–Se": 2.91}, "neighbours": {"Sn1": "4 Se at 2.91 Å and 2 S at 2.94 Å [SnSe₄S₂ octahedron]", "Sn2": "6 S (1 at 2.88, 1 at 2.90 and 4 at 2.91 Å) [SnS₆ octahedron]", "Sn3": "5 S (1 at 2.85 and 4 at 2.91 Å) and 1 Se at 2.98 Å [SnS₅Se octahedron]", "Se": "6 Sn (4 at 2.91 and 2 at 2.98 Å)", "S1": "6 Sn (1 at 2.88, 4 at 2.91 and 1 at 2.94 Å)", "S2": "6 Sn (1 at 2.85, 1 at 2.90 and 4 at 2.91 Å)"}, "lowest_mixture_of_other_formulas": [{"formula": "SnS", "space_group": "Pnma", "share_of_atoms": 0.8, "formation_energy_eV_per_atom": -0.522, "structure_is_from": "the Materials Project"}, {"formula": "SnSe", "space_group": "Pnma", "share_of_atoms": 0.2, "formation_energy_eV_per_atom": -0.478, "structure_is_from": "the Materials Project"}], "energy_above_that_mixture_meV_per_atom": 88}, "measured": ["Measured on SnS0.8Se0.2 (alloy, orthorhombic, Pnma): smallest direct gap 1.2 eV (film, UV-Vis transmission)."], "notes_on_the_results": {"notes": ["The states at the Fermi level are averaged over about 0.1 eV. The mesh of k-points doesn't resolve so few, so they and the Sommerfeld coefficient are only rough.", "Through its 4 Se and 2 S, Sn1 shares edges with 12 Sn, and corners with 6 Sn (Sn–S/Se–Sn 180°). Through its 6 S, Sn2 shares edges with 12 Sn, and corners with 6 Sn (Sn–S–Sn 179 to 180°). Through its 1 Se and 5 S, Sn3 shares edges with 12 Sn, and corners with 6 Sn (Sn–S/Se–Sn 178 to 180°).", "Another structure of this formula, one from Alexandria in space group C2/m, lies 4 meV per atom below the crystal, which counts as a tie, and has nearly the same volume.", "No moments survive from a start with parallel spins.", "Any gap is under 0.05 eV, as the valence and conduction bands touch or nearly do.", "Its bands, in r²SCAN+rVV10, touch or overlap only slightly, and that functional can close a real gap."], "on_the_method": {"known_error": "On compounds with a large volume per atom in our tests, it missed measured formation enthalpies by 0.06 eV per atom and volumes by 1.7% on average. Its competing phases and elements may have used any of our builds. Put on one zero, their energies agreed within 0.13 meV per atom in nine of ten, but about one magnetic run in fifty ended in another state."}}, "run_times": {"relaxation_and_ground_state": ["The learned potential PET-MAD, first guess at the structure, which DFT may not use (10 atoms): 13 s on 4 vCPUs (AMD EPYC).", "Our DFT code, r²SCAN+rVV10 single point (10 atoms, 49 k-points, spin-polarised): 10 s on 4 vCPUs (AMD EPYC).", "Our DFT code, r²SCAN+rVV10 relaxation (10 atoms, 81 k-points, 6 steps): 18 s on 4 vCPUs (AMD EPYC).", "Our DFT code, r²SCAN+rVV10 relaxation (10 atoms, 243 k-points, 3 steps): 9 s on 16 vCPUs (AMD EPYC).", "Our DFT code, r²SCAN+rVV10 single point with band energies, 4 runs (10 atoms, 128 k-points): from 6 s (bands at 75 k-points) to 18 s (bands at 295 k-points) on 16 vCPUs (AMD EPYC), summing to 43 s.", "Our DFT code, r²SCAN+rVV10 single point with band energies, 3 runs (10 atoms, 128 k-points): from 14 s (bands at 12 k-points) to 16 s (bands at 30 k-points) on 4 vCPUs (AMD EPYC), summing to 46 s.", "Our DFT code, r²SCAN+rVV10 single point with density of states (10 atoms, 81 k-points, 648-point k-mesh for the density of states): 11 s on 16 vCPUs (AMD EPYC).", "Our DFT code, r²SCAN+rVV10+SOC single point with density of states (10 atoms, 81 k-points, 648-point k-mesh for the density of states): 17 s on 16 vCPUs (AMD EPYC).", "Our DFT code, r²SCAN+rVV10+SOC single point with band energies, 2 runs (10 atoms, 81 k-points): 9 s (bands at 12 k-points) and 47 s (with a search for the band edges over many further k-points) on 16 vCPUs (AMD EPYC).", "Together these used 42 vCPU-minutes."]}}